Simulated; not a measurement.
{"formula": "SrCa5Ga6", "space_group": "Cmmm", "property": "relaxed structure and formation energy", "method": {"name": "r²SCAN", "program": "dft", "known_error": "On alloys and other crystals with few anions or none in our tests, it missed measured formation enthalpies by 0.05 eV per atom and volumes by 1.5% on average. Its competing phases and elements may have used any of our builds. Put on one zero, their energies agreed within 0.13 meV per atom in nine of ten, but about one magnetic run in fifty ended in another state."}, "notes": ["A learned potential took the relaxation's first steps, and DFT finished it. No distortion of lower symmetry was looked for, except any that an order of spins or orbitals brings, so the crystal may be unstable against one.", "The hull is built from a list of measured and predicted phases of these elements, in the same method. Most of those were relaxed by a learned potential and then loosely by DFT, which in a few left the potential's cell as it was.", "The states at the Fermi level are averaged over about 0.1 eV.", "A label such as Ca1 counts that element's sites, in the structure's order.", "The formation energy is relative to fcc Sr (ferromagnetic in r²SCAN, unlike the real metal; the moments lower that metal by about 8 meV per Sr atom), fcc Ca and α-Ga.", "Our list of phases has no other structure of this formula, so none was compared."], "values": {"formation_energy_eV_per_atom": -0.458, "energy_above_hull_meV_per_atom": 72, "cohesive_energy_eV_per_atom": 2.9, "band_gap_eV": 0.0, "states_at_fermi_level_per_eV_per_atom": 0.42, "unenhanced_sommerfeld_coefficient_mJ_per_K2_per_mol_of_atoms": 0.98, "density_g_per_cm3": 3.9, "volume_Å3_per_atom": 25.09, "magnetic_order": "none", "dimensions_of_bonding": 3, "is_polar": false, "nearest_neighbours_Å": {"Ca–Ga": 3.09, "Sr–Ga": 3.28}, "neighbours": {"Sr": "8 Ga (4 at 3.28 and 4 at 3.31 Å) and 6 Ca (2 at 3.65 and 4 at 3.72 Å)", "Ca1": "8 Ga (4 at 3.11 and 4 at 3.19 Å) and 2 Sr at 3.65 Å", "Ca2": "8 Ga (2 at 3.20, 4 at 3.25 and 2 at 3.29 Å), 4 Ca (2 at 3.65 and 2 at 3.69 Å) and 2 Sr at 3.72 Å", "Ca3": "8 Ga (2 at 3.09, 2 at 3.11 and 4 at 3.13 Å) and 6 Ca (2 at 3.65, 2 at 3.69 and 2 at 3.75 Å)", "Ga1": "6 Ca (2 at 3.09, 2 at 3.11 and 2 at 3.29 Å) and 2 Sr at 3.28 Å", "Ga2": "7 Ca at 3.11 to 3.25 Å and 1 Sr at 3.31 Å"}, "shortest_distances_of_other_pairs_Å": {"Ga–Ga": 3.36}, "lowest_mixture_of_other_formulas": [{"formula": "Ca8Ga7", "space_group": "P2_13", "share_of_atoms": 0.781, "formation_energy_eV_per_atom": -0.519, "structure_is_by_analogy": true}, {"formula": "SrGa2", "space_group": "P6/mmm", "share_of_atoms": 0.167, "formation_energy_eV_per_atom": -0.602, "structure_is_from": "the Materials Project"}, {"formula": "Sr8Ga7", "space_group": "P2_13", "share_of_atoms": 0.052, "formation_energy_eV_per_atom": -0.481, "structure_is_from": "the Materials Project"}], "energy_above_that_mixture_meV_per_atom": 72}, "structure": {"cell": {"a": 5.241, "b": 15.748, "c": 7.296}, "sites": [["Sr", "2a", 0, 0, 0], ["Ca", "2d", 0, 0, 0.5], ["Ca", "4i", 0, 0.3323, 0], ["Ca", "4j", 0, 0.3351, 0.5], ["Ga", "4l", 0, 0.5, 0.2696], ["Ga", "8n", 0, 0.1704, 0.2646]], "relaxed_in": "r²SCAN", "before_relaxation": {"source": "a calculated one from the Alexandria database", "space_group": "Cmmm", "cell": {"a": 5.247, "b": 15.806, "c": 7.398}, "sites": [["Sr", "2a", 0, 0, 0], ["Ca", "2d", 0, 0, 0.5], ["Ca", "4i", 0, 0.332, 0], ["Ca", "4j", 0, 0.3348, 0.5], ["Ga", "4l", 0, 0.5, 0.2691], ["Ga", "8n", 0, 0.1699, 0.2648]]}}, "notes_on_the_results": {"notes": ["No moments survive from a start with parallel spins."]}, "run_times": {"relaxation_and_ground_state": ["The learned potential PET-MAD, first guess at the structure, which DFT may not use (12 atoms): 11 s on 4 vCPUs (AMD EPYC).", "r²SCAN single point, 3 runs (12 atoms): from 12 s (120 k-points, light settings) to 21 s (120 k-points, spin-polarised, light settings) on 4 vCPUs (AMD EPYC), summing to 54 s.", "r²SCAN single point (12 atoms, 320 k-points): 11 s on 16 vCPUs (AMD EPYC).", "r²SCAN relaxation, 2 runs (12 atoms, 5 steps): 12 s (144 k-points) and 19 s (320 k-points) on 16 vCPUs (AMD EPYC).", "r²SCAN single point with band energies (12 atoms, 144 k-points, bands at 134 k-points): 20 s on 16 vCPUs (AMD EPYC).", "Together these used 21 vCPU-minutes."]}}